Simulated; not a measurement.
{"formula": "CuCo2F9", "space_group": "C2", "property": "electric field gradients and quadrupole couplings", "method": {"name": "r²SCAN+U (U = 3 eV on Cu and 2.3 eV on Co)", "program": "dft", "known_error": "In our tests on 74 crystals, none a known magnet or with a U, 83 quadrupole couplings lay typically 10% from the measured ones, but small ones can be far off, and in four salts with nearly degenerate d orbitals Fe's Mössbauer splittings were mostly 1.6 to 3 times too large."}, "notes": ["The gradients are for atoms at rest. Vzz is the tensor's principal value of largest size. A coupling is the size of eQVzz/h, for the isotope's tabulated quadrupole moment Q (Stone, IAEA, INDC(NDS)-0833, 2021). A site's number counts its element's sites in the structure's order.", "The gradients are those of the magnetic state, whose order, uneven filling of the orbitals or slight distortion can give a site a gradient or an asymmetry that the structure's symmetry forbids. Where it makes a site's atoms differ, the largest is given. An NQR line leaves out the hyperfine field of that order, which would split it.", "The remaining notes are on the crystal's structure and ground state.", "In our tests on five chlorides and bromides, the gap in r²SCAN with a U was up to 1.5 eV too narrow. We have tested no fluoride, whose gap may be several eV too narrow.", "r²SCAN+U can choose the wrong magnetic order, or give one to a crystal that really has none.", "Where Cu is beyond divalent, the gap and the moments can be false: r²SCAN with a U gave both to LaCuO₃, whose films are paramagnetic metals (Wang et al., arXiv:2504.07369, 2025).", "With a U, an order of the d orbitals can distort a crystal far more than it really does."], "caution": "The crystal's structure or ground state is in some doubt; see the notes after the results.", "values": {"sites": {"Cu": {"Vzz_1e21_V_per_m2": -2.34, "asymmetry": 0.05, "Vzz_axis": "towards a neighbouring F", "isotope": "63Cu", "quadrupole_coupling_size_MHz": 12.4, "highest_NQR_line_MHz": 6.22}, "Co": {"Vzz_1e21_V_per_m2": 19.7, "asymmetry": 0.17, "isotope": "59Co", "quadrupole_coupling_size_MHz": 200, "highest_NQR_line_MHz": 42.7}, "F1": {"Vzz_1e21_V_per_m2": 16.1, "asymmetry": 0.03}, "F2": {"Vzz_1e21_V_per_m2": 20.8, "asymmetry": 0.15}, "F3": {"Vzz_1e21_V_per_m2": 18.5, "asymmetry": 0.02}, "F4": {"Vzz_1e21_V_per_m2": 20.3, "asymmetry": 0.13}, "F5": {"Vzz_1e21_V_per_m2": 15.4, "asymmetry": 0.15}}}, "structure": {"cell": {"a": 9.274, "b": 5.334, "c": 6.534, "beta": 90.36}, "sites": [["Cu", "2a", 0, 0, 0], ["Co", "4c", 0.1668, 0.5037, 0.3307], ["F", "2b", 0, 0.5158, 0.5], ["F", "4c", 0.0852, 0.2422, 0.1675], ["F", "4c", 0.0869, 0.7427, 0.1613], ["F", "4c", 0.1622, 0.9957, 0.8317], ["F", "4c", 0.2493, 0.2787, 0.508]], "relaxed_in": "r²SCAN+U (U = 3 eV on Cu and 2.3 eV on Co)", "starting_structure": "a calculated one, made by putting other elements into a structure from the Materials Project or the Crystallography Open Database and relaxing it with the learned potential PET-OMat"}, "ground_state": {"method": "r²SCAN+U", "program": "dft", "energy_above_hull_meV_per_atom": 23, "magnetic_order": "antiferromagnetic"}, "notes_on_the_results": {"notes": ["By Löwdin's projections, Cu's d orbitals hold 8.75 electrons, and dxy + dx²−y² − (dxz + dyz)/2 − dz² is −0.02, with z along the axis of Vzz. These counts move charge from anions to cations, so they compare only between sites with like neighbours, and to about 0.03 electron. A positive imbalance makes Vzz more positive, but uneven p orbitals, which aren't counted, often outweigh it.", "The remaining notes are on the crystal's structure and ground state.", "The crystal's relaxation began in space group P-3m1 with 12 atoms in the primitive cell, and didn't keep that symmetry.", "The electrons with a U may settle in several states, and this is the lowest that a search found in this cell."]}, "run_times": {"this_property": ["r²SCAN+U single point with electric field gradients (24 atoms, 120 k-points, spin-polarised): 65 s on 16 vCPUs (AMD EPYC).", "r²SCAN+U single point (24 atoms, 120 k-points, spin-polarised): 2.1 min on 16 vCPUs (AMD EPYC).", "Together these used 51 vCPU-minutes."]}}